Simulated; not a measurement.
{"what": "The least recoil energy that knocks SiBr off a surface, as in sputtering and in the ion step of plasma atomic layer etching", "surface": "bare Si(100), with buckled dimers (p(2×2)), then modified (added HBr: 1 in the cell, or 0.8 per nm²)", "kick": "It's given to the group SiBr, led by its Si, along the outward normal. All its atoms get the same velocity, whereas a real collision usually hits one. Of a recoil of the Si alone, only 26% would be the motion of the group as a whole, so its threshold could be quite different.", "series": "Other records change the material, its ending, the modifier, its coverage, the kicked atoms or the angle.", "method": "Born–Oppenheimer molecular dynamics in plane-wave PAW DFT, with r²SCAN in VASP, a cutoff of 400 eV and no dipole correction. It has a shifted 2×2 mesh, Gaussian smearing of 0.08 eV, whose free energy it follows, and the PAW files Br, H and Si.", "search": "The kicked atoms are given one common velocity, and the rest start still, at 0 K. Velocity Verlet moves them on VASP's forces, with no thermostat and a time step that keeps each move under about 0.1 Å. As bonds stretch, the electrons are solved again from spin-polarised starts, and a lower state is taken. A trial near the threshold then goes back to about where that state became the lower. The energy that it still gains is added to the outward motion of the kicked atoms and their ligands. A trial ends once the leading atom has turned back, or has come clear, with whatever it carries, by 2.5 Å more than the covalent radii's sum and at least 4 Å, or by 0.8 Å less once it's over the whole slab and pulled by under 0.2 eV/Å. One that does neither in 1.6 ps or 700 steps, or that nears the slab's next image, counts as not leaving. One that is clear counts as leaving if it has energy to spare. That is its kinetic energy along the normal, less the binding that remains and the numerical drift of the total energy, of which a hot molecule, or one with atoms that weren't kicked, is charged only its rise's share. The binding comes from the slab and the fragment calculated apart, each neutral and as it stands. Kicks are tried until one that takes it off and one that doesn't lie within 6%. That assumes that a stronger kick never does less, which can fail where the atom runs into others or can take them with it. Where that seemed likely, a weaker kick was tried too.", "limits": "This is one site and one direction, and counts only the first flight. What leaves is taken to be neutral, and the electrons stay in their lowest state that was found. Their total spin is free to change, which a real flight may be too quick for, and would then cost more. There are no vibrations, which would spread the threshold, and no spin–orbit coupling, which would lower it for a heavy open-shell atom. It isn't the ion energy at which sputtering begins, since an ion passes on only part of its energy, and that has to be turned outwards.", "check_against_measurements": "Three thresholds in r²SCAN were checked against electron-beam damage. A threshold's largest part is the energy to free an atom, which was checked by 24 elements' cohesive energies, without zero-point or spin–orbit terms. In r²SCAN those are a mean of 0.36 eV (6%) off, and the differences between elements 0.51 eV (25%), of which 94% have the right sign. The three thresholds meet the marks that were set beforehand, but those differences miss theirs, of 20%, so a comparison between elemental solids is rough. Si's own cohesive energy is 4.67 eV, 0.2% over its sublimation enthalpy at 298 K (CODATA, 1989). Its bonds to other elements weren't checked.", "slab": "BrH₁₇Si₅₆, over 118 Å². The slab was cut from the bulk crystal, with 7 atomic layers and an H-capped back. The lowest 2 layers and their H are held. Of the surface before its modification: The p(2×2) buckling stands in for the real face's closely related c(4×2). The modified layer is the lowest, in r²SCAN+rVV10 in our DFT code, of those that learned potentials proposed after 4,109 trial structures. A plasma leaves a layer that is less ordered, and often thicker. Its lattice is r²SCAN+rVV10's, from our DFT code. Its free atoms were relaxed in r²SCAN in VASP, to a largest force of 0.04 eV/Å.", "threshold_in_r²SCAN": {"eV": 17.4, "between_eV": [16.91, 17.86], "found": "as the middle of those two kicks, to within 2.7%", "the_Si_leaves_just_above_it_as": "SiBr, so stretched that it may come apart", "ratio_to_the_frozen_removal_energy": 2.74}, "doubts": ["Some of these results are doubtful; see the notes after them."], "the_kicked_atoms": {"about": "In r²SCAN, before the kick. Bonds are judged by distance, up to 1.25 times the covalent radii's sum, but none is counted between a compound's cations, and only one for an H on a non-metal. Bader's charges scatter by about 0.1 e between like atoms, and divide a bond between the host's own atoms unreliably.", "kicked_mass_Da": 108.0, "depth_of_the_Si_under_the_highest_atom_Å": 2.09, "bonds_to_the_rest_Å": {"Si–Si": [2.36, 2.36, 2.41]}, "bonds_within_the_group_Å": {"Si–Br": [2.25]}, "Bader_charges_e": {"the_kicked_Si": 0.49, "the_whole_group": -0.18, "mean_of_the_atoms_that_hold_it": {"Si": 0.29}}, "the_slab's_gap_on_these_k_points_eV": 0.63}, "frozen_removal_energy": {"about": "The energy to take the kicked atoms far away with every atom frozen, theirs and the slab's, as single points on the r²SCAN structure. The slab and the free atoms are each neutral, and each the lowest that a few starting spins led to. The other methods start from r²SCAN's electronic states, and only rVV10 has long-range dispersion. Nothing relaxes, so it's more than a desorption energy.", "eV": {"r²SCAN": 6.35, "r²SCAN+rVV10": 6.58, "PBEsol": 6.3, "RPBE": 5.54, "HSE06": 6.42}, "the_methods": "agree that it costs energy", "spread_eV": 1.04, "spread_%_of_r²SCAN's": 16.5, "moments_in_r²SCAN_μB": {"free SiBr": 1, "the slab that is left": 1.0}}, "trials_in_r²SCAN": [{"kick_eV": 9.187, "outcome": "the Si turned back", "kicked_atoms_that_tore_off_the_Si": ["Br"], "after_fs": 84, "steps_calculated": 43, "highest_rise_of_the_group's_centre_Å": 2.37, "gained_by_changes_of_spin_state_eV": 0.04, "drift_of_the_total_energy_%_of_the_kick": 0.4}, {"kick_eV": 11.48, "outcome": "the Si turned back", "kicked_atoms_that_tore_off_the_Si": ["Br"], "after_fs": 80, "steps_calculated": 43, "highest_rise_of_the_group's_centre_Å": 2.63, "gained_by_changes_of_spin_state_eV": 0.02, "drift_of_the_total_energy_%_of_the_kick": 0.4}, {"kick_eV": 14.35, "outcome": "the Si turned back", "kicked_atoms_that_tore_off_the_Si": ["Br"], "after_fs": 83, "steps_calculated": 53, "highest_rise_of_the_group's_centre_Å": 3.16, "gained_by_changes_of_spin_state_eV": 0.02, "drift_of_the_total_energy_%_of_the_kick": 0.3}, {"kick_eV": 16.01, "outcome": "the Si turned back", "kicked_atoms_that_tore_off_the_Si": ["Br"], "others_that_flew_clear_and_were_taken_out": ["Br, with 7.07 eV along the normal"], "after_fs": 97, "steps_calculated": 66, "highest_rise_of_the_group's_centre_Å": 3.54, "gained_by_changes_of_spin_state_eV": 0.03, "drift_of_the_total_energy_%_of_the_kick": 0.3}, {"kick_eV": 16.91, "outcome": "the Si turned back", "kicked_atoms_that_tore_off_the_Si": ["Br"], "others_that_flew_clear_and_were_taken_out": ["Br, with 6.91 eV along the normal"], "after_fs": 122, "steps_calculated": 64, "highest_rise_of_the_group's_centre_Å": 3.89, "gained_by_changes_of_spin_state_eV": 0.03, "drift_of_the_total_energy_%_of_the_kick": 0.3}, {"kick_eV": 17.86, "outcome": "SiBr leaves, and is so stretched that it may come apart", "kicked_atoms_that_tore_off_the_Si": ["Br"], "after_fs": 160, "steps_calculated": 95, "highest_rise_of_the_group's_centre_Å": 5.27, "kinetic_energy_along_the_normal_eV": 6.68, "binding_that_remains_eV": 0.21, "spare_eV": 6.43, "gained_by_changes_of_spin_state_eV": 0.02, "drift_of_the_total_energy_%_of_the_kick": 0.4}, {"kick_eV": 22.24, "outcome": "SiBr leaves", "after_fs": 94, "steps_calculated": 67, "highest_rise_of_the_group's_centre_Å": 4.97, "kinetic_energy_along_the_normal_eV": 12.56, "binding_that_remains_eV": 0.18, "spare_eV": 12.34, "gained_by_changes_of_spin_state_eV": 0.09, "drift_of_the_total_energy_%_of_the_kick": 0.2}], "the_slowest_flight_that_left": {"about": "In r²SCAN, after the kick of 17.86 eV. The rise, the kinetic energy and the pull are along the normal, for the centre of mass of the kicked atoms with any ligands that hung on them, less any that have broken away. Their moment is that within the PAW spheres, which hold only part of it.", "columns": ["fs", "rise_Å", "kinetic_energy_eV", "the_cell's_potential_energy_eV", "pull_back_eV_per_Å", "moment_μB"], "rows": [[9.28, 0.52, 16.91, 0.9, 3.34, 0.0], [18.97, 1.04, 14.81, 2.6, 4.47, 0.0], [28.92, 1.53, 12.79, 4.15, 3.26, 0.0], [39.22, 2.01, 11.53, 5.31, 2.15, 0.0], [51.72, 2.56, 10.46, 6.31, 1.87, 0.0], [62.96, 3.04, 9.57, 7.19, 1.88, 0.0], [74.77, 3.51, 8.71, 8.12, 1.69, 0.02], [89.33, 4.07, 7.95, 8.97, 1.11, 0.1], [102.41, 4.56, 7.49, 9.48, 0.78, 0.11], [115.61, 5.04, 7.17, 9.8, 0.61, 0.11]], "hardest_pull_eV_per_Å": 4.48, "at_a_rise_of_Å": 1.12, "as_SiBr_comes_clear": {"angle_from_the_normal_deg": 11, "kinetic_energy_of_its_sideways_motion_eV": 0.23, "kinetic_energy_of_its_rotation_and_vibration_eV": 0.0, "kinetic_energy_of_the_slab_eV": 0.78, "largest_move_of_an_atom_of_the_slab_Å": 1.39}}, "tests_of_the_method": {"The frozen removal energy in r²SCAN on a Γ-centred 3×3 mesh": {"eV": 6.35, "difference_eV": 0.0, "difference_%": 0.0}}, "structure": {"about": "In Å, with atoms counted from 0.", "cell": [[10.872, 0.0, 0.0], [0.0, 10.872, 0.0], [0.0, 0.0, 25.0]], "symbols": ["Si", "Si", "Si", "Si", "Si", "Si", "Si", "Si", "Si", "Si", "Si", "Si", "Si", "Si", "Si", "Si", "H", "H", "H", "H", "H", "H", "H", "H", "H", "H", "H", "H", "H", "H", "H", "H", "Si", "Si", "Si", "Si", "Si", "Si", "Si", "Si", "Si", "Si", "Si", "Si", "Si", "Si", "Si", "Si", "Si", "Si", "Si", "Si", "Si", "Si", "Si", "Si", "Si", "Si", "Si", "Si", "Si", "Si", "Si", "Si", "Si", "Si", "Si", "Si", "Si", "Si", "Si", "Si", "H", "Br"], "positions": [[5.436, 5.436, 2.928], [8.154, 8.154, 2.928], [5.436, 0.0, 2.928], [8.154, 2.718, 2.928], [0.0, 5.436, 2.928], [2.718, 8.154, 2.928], [0.0, 0.0, 2.928], [2.718, 2.718, 2.928], [9.513, 6.795, 4.287], [1.359, 9.513, 4.287], [9.513, 1.359, 4.287], [1.359, 4.077, 4.287], [4.077, 6.795, 4.287], [6.795, 9.513, 4.287], [4.077, 1.359, 4.287], [6.795, 4.077, 4.287], [4.622, 4.638, 2.007], [6.25, 6.233, 2.007], [7.356, 7.339, 2.007], [8.951, 8.968, 2.007], [4.644, 10.056, 2.0], [6.227, 0.815, 2.0], [7.338, 1.927, 2.0], [8.969, 3.509, 2.0], [0.791, 6.251, 2.0], [10.08, 4.62, 2.0], [3.533, 8.945, 2.0], [1.903, 7.362, 2.0], [0.814, 0.798, 2.007], [10.057, 10.074, 2.007], [1.92, 1.904, 2.007], [3.515, 3.532, 2.007], [8.162, 5.428, 5.648], [0.042, 8.115, 5.645], [8.143, 0.009, 5.645], [10.828, 2.762, 5.638], [2.708, 5.446, 5.644], [5.39, 8.199, 5.642], [2.737, 10.853, 5.641], [5.474, 2.675, 5.645], [1.384, 6.781, 7.094], [4.063, 9.527, 7.107], [1.343, 1.376, 6.885], [4.09, 4.055, 6.913], [6.769, 6.82, 6.907], [9.534, 9.498, 6.915], [6.808, 1.334, 7.094], [9.495, 4.095, 7.096], [-0.002, 5.446, 8.494], [2.719, 8.149, 8.515], [0.033, -0.011, 8.218], [2.73, 2.686, 8.22], [5.436, 5.434, 8.238], [8.154, 8.153, 8.24], [5.441, 10.871, 8.516], [8.143, 2.72, 8.493], [4.233, 6.798, 9.778], [6.789, 9.356, 9.781], [4.045, 1.485, 9.749], [6.649, 4.073, 9.766], [9.518, 6.941, 9.769], [1.236, 9.547, 9.747], [9.615, 1.307, 9.719], [1.41, 3.974, 9.721], [3.48, 4.719, 10.496], [5.887, 7.699, 11.23], [2.258, 0.462, 10.898], [5.008, 3.118, 11.199], [7.46, 6.131, 10.502], [10.473, 8.585, 11.197], [8.869, 10.109, 10.498], [0.554, 2.162, 10.966], [0.178, 2.538, 12.356], [2.84, -0.124, 12.989]], "held_atoms": [0, 1, 2, 3, 4, 5, 6, 7, 8, 9, 10, 11, 12, 13, 14, 15, 16, 17, 18, 19, 20, 21, 22, 23, 24, 25, 26, 27, 28, 29, 30, 31], "kicked_atoms": [66, 73], "direction_of_the_kick": [0, 0, 1], "moves_of_over_0.2_Å_by_the_end_of_the_trial_at_17.86_eV": {"Si 48": [0.04, -0.09, 0.17], "Si 50": [0.02, 0.09, 0.33], "Si 51": [-0.06, -0.02, 0.34], "Si 55": [0.1, -0.05, 0.17], "Si 58": [-0.26, -0.54, 0.04], "Si 61": [0.48, 0.24, 0.01], "Si 62": [0.12, 0.24, 0.44], "Si 63": [-0.25, -0.11, 0.43], "Si 64": [-0.25, 0.04, 0.21], "Si 66": [-0.24, 0.25, 5.05], "Si 67": [-0.33, -0.12, -0.6], "Si 69": [0.12, 0.3, -0.5], "Si 70": [-0.02, 0.23, 0.2], "Si 71": [-0.27, 0.27, 0.9], "H 72": [-0.97, 0.96, -0.25], "Br 73": [-0.46, 0.46, 7.11]}}, "notes_on_the_results": {"doubts": ["A kick of 9.187 eV already tears Br off the Si, which stays. So the kick that the Si needs doesn't show how strongly it's held."]}, "run_times": ["r²SCAN relaxation in VASP (74 atoms): 265 s on 32 vCPUs (AMD EPYC).", "single point in VASP (r²SCAN), 6 runs (72 to 74 atoms): 53 to 647 s each on 32 vCPUs (AMD EPYC, Intel Xeon).", "single points of a free atom or molecule in VASP, in several spin states (r²SCAN), 3 runs (2 atoms): 65 to 212 s each on 16 vCPUs (Intel Xeon).", "a leg of a r²SCAN trajectory in VASP, 12 runs (74 atoms): 2,615 to 7,689 s each on 32 vCPUs (AMD EPYC, Intel Xeon).", "single points in VASP (r²SCAN, r²SCAN+rVV10, PBEsol, RPBE), 2 runs (72 to 74 atoms): 118 to 444 s each on 32 vCPUs (AMD EPYC).", "single points of a free atom or molecule in VASP, in several spin states (r²SCAN, r²SCAN+rVV10, PBEsol, RPBE) (2 atoms): 76 s on 16 vCPUs (AMD EPYC).", "r²SCAN single point in VASP, with Bader's charges by critic2 (74 atoms): 90 s on 32 vCPUs (AMD EPYC).", "single points in VASP (r²SCAN, HSE06), 2 runs (72 to 74 atoms): 639 to 1,391 s each on 32 vCPUs (AMD EPYC).", "single points of a free atom or molecule in VASP, in several spin states (r²SCAN, HSE06) (2 atoms): 80 s on 16 vCPUs (AMD EPYC)."]}